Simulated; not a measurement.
{"formula": "RbLiGa2Cl8", "space_group": "R-3", "property": "orbital make-up of the electronic states", "method": {"name": "r²SCAN+rVV10, with Löwdin's projections of the states", "program": "our DFT code", "known_error": "In our tests on 61 crystals, our DFT code and VASP agreed within 0.05 eV on a centre and 1 point on a share nine times in ten, but another choice of orbitals often changes a share by 10 to 60% of itself, and typically moves a centre by 0.1 eV, or by 0.3 for an early metal's d and 0.7 for a metal's p."}, "notes": ["Our DFT code projects the states on free atoms' orbitals, made orthogonal by Löwdin's method, and our own script averages over energy, so counts and shares are approximate.", "A shell's centre is the mean energy of the middle 80% of its filled states, over all its element's atoms, and its marks are the means around their 10% and 90% points. Its count includes its share of the bonds, so a formally empty shell has one too.", "Energies are from the valence-band top, and states are counted down to −17 eV. A shell may have gaps between its marks, so its centre is a mean and needn't be a level. Weight in a distant band can pull a mark far out, and the centre too.", "The shares of the highest filled and the lowest empty state are means over any states that are degenerate with them. Those within 0.3 eV can differ, since a flatter band nearby can outweigh that state.", "The rest of the states lies in shells that aren't named, such as most elements' outer s, or in no orbital, as between the atoms. At the lowest empty state it is so large that the named shells are a poor description. Most metals' empty p shells aren't projected on, so their neighbours' counts and shares take in part of that weight.", "These states are calculated without spin–orbit coupling, which would split Rb 4p.", "The remaining notes are on the crystal's structure and ground state.", "The gap of a halide in r²SCAN+rVV10 is typically 25 to 35% too narrow, by our tests."], "structure": {"cell": {"a": 6.238, "c": 26.666}, "sites": [["Rb", "3a", 0, 0, 0], ["Li", "3b", 0, 0, 0.5], ["Ga", "6c", 0, 0, 0.2471], ["Cl", "6c", 0, 0, 0.329], ["Cl", "18f", 0.0004, 0.3294, 0.8898]], "relaxed_in": "r²SCAN+rVV10", "starting_structure": "a calculated one from the Alexandria database"}, "values": {"filled_shells": {"Rb 4p": {"electrons_per_atom": 6.0, "centre_eV": -8.34, "lower_mark_eV": -8.4, "upper_mark_eV": -8.3}, "Ga 4s": {"electrons_per_atom": 0.9, "centre_eV": -7.4, "lower_mark_eV": -14.3, "upper_mark_eV": -4.9}, "Ga 4p": {"electrons_per_atom": 1.5, "centre_eV": null, "lower_mark_eV": null, "upper_mark_eV": -1.8}, "Cl 3p": {"electrons_per_atom": 5.5, "centre_eV": -1.23, "lower_mark_eV": -3.3, "upper_mark_eV": -0.2}}, "shares_within_0.3_eV_of_the_valence_band_top_percent": {"Cl 3p": 99, "the rest": 1}, "shares_within_0.3_eV_of_the_conduction_band_bottom_percent": {"Ga 4s": 37, "Cl 3p": 27, "Ga 4p": 1, "the rest": 34}, "shares_of_the_highest_filled_state_percent": {"Cl 3p": 99, "the rest": 1}, "shares_of_the_lowest_empty_state_percent": {"Ga 4s": 34, "Cl 3p": 23, "Ga 4p": 1, "the rest": 43}}, "ground_state": {"method": "r²SCAN+rVV10", "program": "our DFT code", "energy_above_hull_meV_per_atom": 0, "magnetic_order": "none"}, "notes_on_the_results": {"notes": ["Part of Ga 4p lies far down, among the s bands, which pull its lower mark down to −14.3 eV, and can pull its centre too, which comes out at −6.64 eV, so neither is given as a value.", "The highest energy at which Rb 4p holds most of the states is −8.28 eV, and the next band begins 3.25 eV above that."]}, "run_times": {"this_property": ["Our DFT code, r²SCAN+rVV10 single point with density of states (12 atoms, 5×5×5 k-mesh, 11×11×11 k-mesh for the density of states): 42 s on 16 vCPUs (Intel Xeon)."]}}